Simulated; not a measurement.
{"formula": "Ag2PbAuCl6", "space_group": "P-1", "property": "Mössbauer parameters", "of": {"nucleus": "197Au"}, "method": {"name": "r²SCAN+rVV10", "program": "dft", "known_error": "Those of linear gold(I) were 11 to 38% too small, and those of square-planar gold(III) up to 1.9 mm/s off, most of all where the measured one is near zero. These runs use the DFT code's usual PAW data, as the ground state did."}, "notes": ["The hyperfine field rests on the calculated magnetic order, leaves out its orbital and dipolar parts, which can be as large, and isn't given as a value. It has hardly been tested at this nucleus, and may be several times off.", "Spin–orbit coupling is left out, which can move the gradients at and beside Pb and Au. In our tests it moved some heavy elements' by next to nothing, and Bi's in Bi₂Se₃ by over half.", "The gradients are those of the magnetic state, whose order, uneven filling of the orbitals or slight distortion can give a site a gradient or an asymmetry that the structure's symmetry forbids.", "Where the asymmetry is near 1, the signs and Vzz's axis say little.", "The line was fitted to shifts from −1.47 to +2.45 mm/s, so one outside that range may be further off.", "The remaining notes are on the crystal's structure and ground state.", "Without a U, the gap in r²SCAN+rVV10 of a compound with moments on an open d shell can be several times too narrow.", "r²SCAN+rVV10 can choose the wrong magnetic order, or give one to a crystal that really has none."], "values": {"sites": {"Au": {"isomer_shift_mm_per_s": null, "quadrupole_splitting_mm_per_s": 0.46, "Vzz_1e21_V_per_m2": 3.75, "asymmetry": 1.0, "contact_hyperfine_field_T": null}}}, "structure": {"cell": {"a": 6.55, "b": 7.093, "c": 6.776, "alpha": 110.74, "beta": 115.49, "gamma": 90.6}, "sites": [["Ag", "2i", 0.1962, 0.551, 0.4106], ["Pb", "1a", 0, 0, 0], ["Au", "1e", 0.5, 0.5, 0], ["Cl", "2i", 0.0967, 0.2354, 0.4778], ["Cl", "2i", 0.2663, 0.7109, 0.1586], ["Cl", "2i", 0.4372, 0.2532, 0.1506]], "relaxed_in": "r²SCAN+rVV10", "starting_structure": "a calculated one from the Alexandria database"}, "ground_state": {"method": "r²SCAN+rVV10", "program": "dft", "energy_above_hull_meV_per_atom": 93, "magnetic_order": "antiferromagnetic"}, "notes_on_the_results": {"notes": ["The parameters are for atoms at rest. Velocities are for the γ ray of 77.3 keV. The splitting has the sign of eQVzz, for the ground level's tabulated quadrupole moment Q of +547 mb (Stone, IAEA, INDC(NDS)-0833, 2021).", "At Au the isomer shift comes out as −2.92 mm/s.", "At Au the asymmetry is so near 1 that the quadrupole splitting and Vzz have no sign.", "At Au the calculation gives a contact hyperfine field of size 104.9 T.", "By Löwdin's projections in the DFT code, Au's d orbitals hold 9.48 electrons, and dxy + dx²−y² − (dxz + dyz)/2 − dz² is −0.27, with z along the axis of Vzz. These counts move charge from anions to cations, so they compare only between sites with like neighbours, and to about 0.03 electron. A positive imbalance makes Vzz more positive, but uneven p orbitals, which aren't counted, often outweigh it.", "The isomer shift is against a source in Pt, from the density at the nucleus by a straight line that is fitted to the measured shifts of 12 sites. It misses those by nearly a fifth of their range, so the shift isn't given as a value."]}, "run_times": {"this_property": ["r²SCAN+rVV10 single point with electric field gradients (20 atoms, 90 k-points, spin-polarised): 75 s on 16 vCPUs (Intel Xeon).", "r²SCAN+rVV10 single point (20 atoms, 90 k-points, spin-polarised): 80 s on 16 vCPUs (Intel Xeon).", "Together these used 41 vCPU-minutes."]}}